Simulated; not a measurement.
{"formula": "PtCu2Zn3", "space_group": "P-3m1", "property": "orbital make-up of the electronic states", "method": {"name": "r²SCAN, with Löwdin's projections of the states", "program": "our DFT code", "known_error": "In our tests on 61 crystals, our DFT code and VASP agreed within 0.05 eV on a centre and 1 point on a share nine times in ten, but another choice of orbitals often changes a share by 10 to 60% of itself, and typically moves a centre by 0.1 eV, or by 0.3 for an early metal's d and 0.7 for a metal's p."}, "notes": ["Our DFT code projects the states on free atoms' orbitals, made orthogonal by Löwdin's method, and our own script averages over energy, so counts and shares are approximate.", "A shell's centre is the mean energy of the middle 80% of its filled states, over all its element's atoms, and its marks are the means around their 10% and 90% points. Its count includes its share of the bonds, so a formally empty shell has one too.", "In our tests against measurement (in arXiv:1505.05245 and arXiv:2007.11150), r²SCAN put the d states of Zn and Cd 1.6 to 3.2 eV too high.", "Energies are from the Fermi level, and states are counted down to −12 eV, or −17 for Zn 3d. A shell may have gaps between its marks, so its centre is a mean and needn't be a level. Weight in a distant band can pull a mark far out, and the centre too.", "Densities of states are of both spins, and are converged to about 5%, except beside narrow peaks and in dips. Those at the Fermi level are averaged over about 0.1 eV, so beside a steep edge they take in its tail.", "These states are calculated without spin–orbit coupling, which would split Pt 5d."], "caution": "Some of these results are doubtful; see the notes after them.", "values": {"filled_shells": {"Pt 5d": {"electrons_per_atom": 9.4, "centre_eV": -3.68, "lower_mark_eV": -6.4, "upper_mark_eV": -2.0}, "Cu 3d": {"electrons_per_atom": 9.8, "centre_eV": -3.28, "lower_mark_eV": -4.5, "upper_mark_eV": -2.5}, "Zn 3d": {"electrons_per_atom": 10.0, "centre_eV": -7.67, "lower_mark_eV": -8.1, "upper_mark_eV": -6.8}}, "states_at_the_fermi_level_per_eV_per_atom": 0.27, "mean_states_per_eV_per_atom_in_ranges_from_the_fermi_level": {"−1.5 to 0 eV": 0.32, "−0.3 to 0 eV": 0.3, "0 to 0.3 eV": 0.28, "0 to 1.5 eV": 0.23}, "shares_at_the_fermi_level_percent": {"Pt 5d": 14, "Cu 3d": 9, "Zn 3d": 1, "the rest": 75}, "states_at_the_fermi_level_per_eV_per_atom_of_its_element": {"Pt 5d": 0.23, "Cu 3d": 0.078, "Zn 3d": 0.008}}, "structure": {"cell": {"a": 4.198, "c": 10.328}, "sites": [["Pt", "2d", "1/3", "2/3", 0.1701], ["Cu", "1a", 0, 0, 0], ["Cu", "1b", 0, 0, 0.5], ["Cu", "2d", "1/3", "2/3", 0.6662], ["Zn", "2c", 0, 0, 0.256], ["Zn", "2d", "1/3", "2/3", 0.4233], ["Zn", "2d", "1/3", "2/3", 0.9184]], "relaxed_in": "r²SCAN", "starting_structure": "a calculated one from the Alexandria database"}, "ground_state": {"method": "r²SCAN", "program": "our DFT code", "energy_above_hull_meV_per_atom": 21, "magnetic_order": "none"}, "notes_on_the_results": {"notes": ["Within 1.5 eV of the Fermi level the density of states, per eV and atom and averaged over about 0.1 eV, is highest (0.42) at −1.45 eV. Within 1.5 eV of the Fermi level it is lowest (0.18) at +1.15 eV.", "The rest of the states lies in shells that aren't named, such as most elements' outer s, or in no orbital, as between the atoms. At the Fermi level it is so large that the named shells are a poor description. Most metals' empty p shells aren't projected on, so their neighbours' counts and shares take in part of that weight."]}, "run_times": {"this_property": ["Our DFT code, r²SCAN single point with density of states (12 atoms, 400 k-points, 2,268-point k-mesh for the density of states): 25 s on 16 vCPUs (AMD EPYC)."]}}